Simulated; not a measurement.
{"formula": "V2P4S13", "space_group": "P-1", "property": "lattice thermal conductivity", "of": {"temperature_K": 300}, "method": {"name": "the phonons' Boltzmann equation with three-phonon, four-phonon and isotope scattering but none by spins, and wave-like tunnelling between branches, on forces from r²SCAN+rVV10", "program": "The DFT code, phono3py 4.13 and FourPhonon 1.3, with our own scripts for the force constants", "known_error": "In our test of r²SCAN+rVV10 near 300 K on 14 crystals of layers or chains, and none of molecules, it was typically a factor of 1.4 from the measured value, and mostly too high. None of those was a metal or a magnet, or held hydrogen."}, "notes": ["The conductivity is a mean over directions, for the perfect lattice as it is at 0 K, whether or not that survives to this temperature.", "The force constants were fitted to the forces in 142 randomly displaced supercells, with Born charges found by perturbation theory with PBEsol+U, on the crystal as relaxed in that, with a U of 2.4 eV on V.", "The forces are those of the ferrimagnetic state that was calculated, at 0 K. Heat that the spins carry is left out, and so is their scattering of phonons. That scattering would lower the lattice's part, above all where the spins are disordered. In our test at 300 K, MnF₂, MnO and MnTe, and NiO and Fe₂O₃ with a U, came out at 0.7 to 1.4 times their measured conductivities, but Cr₂O₃ at 3.4 times.", "The strongest bonds set the cubic forces' share, which says little of a loosely held atom.", "The carriers' medians are weighted by the heat that each mode carries, and that of the free path needn't be the product of the other two. These medians follow whichever modes still carry the heat, so more scattering can raise them.", "Branches are counted from the lowest at each wavevector.", "The phonons' mesh has 125 wavevectors, and a listed mode's share of the heat is that of all its equivalent wavevectors together. The modes nearest Γ also stand for the longer waves that the mesh misses, so their shares, and those of the lowest frequencies, depend on the mesh. The four-phonon rates are sampled at random, so the lifetime and share of a mode that is scattered mostly that way can be far off.", "Tunnelling between branches is in the conductivity, and is left out of the shares of the heat and of the medians.", "An element's sites are numbered in the order in which the structure lists them.", "The heat capacity and the diffusivity too are the vibrations' alone.", "Wavevectors q are in the reciprocal axes of the conventional cell.", "The remaining notes are on the crystal's structure and ground state.", "Without a U, the gap in r²SCAN+rVV10 of a compound with moments on an open d shell can be several times too narrow.", "r²SCAN+rVV10 can choose the wrong magnetic order, or give one to a crystal that really has none."], "caution": "Some of these results are doubtful; see the notes after them.", "values": {"conductivity_W_per_m_K": 1.6, "conductivity_by_axis_W_per_m_K": null, "principal_conductivities_W_per_m_K": null, "isotopically_pure_conductivity_W_per_m_K": 1.6, "conductivity_in_100_nm_grains_W_per_m_K": 1.1, "frequency_below_which_heat_is_carried_in_100_nm_grains_cm-1": {"50%": 37, "90%": 163}, "percent_of_heat_by_the_lowest_three_branches_in_100_nm_grains": 55, "lattice_thermal_diffusivity_mm2_per_s": 1.1, "isochoric_heat_capacity_MJ_per_m3_K": 1.49, "heat_carriers": {"median_free_path_nm": 32, "median_speed_km_per_s": 2.1, "median_lifetime_ps": 14, "percent_of_heat_capacity_that_carries_half_the_heat": 0.45}, "frequency_below_which_heat_is_carried_cm-1": {"50%": 31, "90%": 136}, "percent_of_heat_by_frequency_cm-1": {"0 to 25": 38, "25 to 50": 34, "50 to 75": 10, "75 to 100": 4, "100 to 125": 3, "125 to 150": 3, "150 to 175": 2, "175 to 200": 1, "200 to 225": 2, "over 225": 4}, "percent_of_heat_by_branch": {"1": 21, "2": 25, "3": 22, "4": 2, "5": 2, "6": 2, "7 to 114": 26}, "modes_that_carry_the_most_heat": [{"branch": 3, "at": "q = (0, 0, 1/5)", "equivalent_wavevectors": 2, "frequency_cm-1": 22, "speed_km_per_s": 4.3, "lifetime_ps": 43, "percent_of_heat": 6.5}, {"branch": 1, "at": "q = (1/5, 0, 0)", "equivalent_wavevectors": 2, "frequency_cm-1": 12, "speed_km_per_s": 2.9, "lifetime_ps": 53, "percent_of_heat": 4.5}, {"branch": 2, "at": "q = (0, 0, 1/5)", "equivalent_wavevectors": 2, "frequency_cm-1": 15, "speed_km_per_s": 3.0, "lifetime_ps": 54, "percent_of_heat": 4.0}, {"branch": 2, "at": "q = (0, 1/5, 0)", "equivalent_wavevectors": 2, "frequency_cm-1": 22, "speed_km_per_s": 2.9, "lifetime_ps": 36, "percent_of_heat": 3.1}, {"branch": 3, "at": "q = (1/5, 0, 0)", "equivalent_wavevectors": 2, "frequency_cm-1": 26, "speed_km_per_s": 3.5, "lifetime_ps": 22, "percent_of_heat": 2.9}, {"branch": 3, "at": "q = (0, 1/5, 1/5)", "equivalent_wavevectors": 2, "frequency_cm-1": 34, "speed_km_per_s": 4.2, "lifetime_ps": 18, "percent_of_heat": 2.8}, {"branch": 3, "at": "q = (1/5, 1/5, 0)", "equivalent_wavevectors": 2, "frequency_cm-1": 33, "speed_km_per_s": 4.3, "lifetime_ps": 14, "percent_of_heat": 2.5}, {"branch": 2, "at": "q = (1/5, 1/5, 1/5)", "equivalent_wavevectors": 2, "frequency_cm-1": 28, "speed_km_per_s": 2.9, "lifetime_ps": 24, "percent_of_heat": 2.1}], "heat_capacity_weighted_anharmonic_linewidth_percent_of_frequency": 1.5, "cubic_forces_at_classical_thermal_displacements_percent_of_harmonic": 16, "four_phonon_percent_of_heat_carrying_phonons_scattering": 16, "tunnelling_percent_of_conductivity": 12}, "structure": {"cell": {"a": 9.112, "b": 9.717, "c": 11.637, "alpha": 72.34, "beta": 69.34, "gamma": 69.78}, "sites": [["V", "2i", 0.1021, 0.0034, 0.1122], ["V", "2i", 0.3953, 0.4976, 0.3889], ["P", "2i", 0.0027, 0.257, 0.8937], ["P", "2i", 0.2594, 0.4286, 0.2228], ["P", "2i", 0.2761, 0.0659, 0.2523], ["P", "2i", 0.3744, 0.7677, 0.4789], ["S", "2i", 0.0263, 0.1788, 0.7432], ["S", "2i", 0.0363, 0.1344, 0.2849], ["S", "2i", 0.0747, 0.5069, 0.1284], ["S", "2i", 0.1547, 0.8464, 0.9587], ["S", "2i", 0.1739, 0.3904, 0.408], ["S", "2i", 0.1962, 0.7069, 0.456], ["S", "2i", 0.2062, 0.2066, 0.9434], ["S", "2i", 0.3591, 0.999, 0.4155], ["S", "2i", 0.3679, 0.9133, 0.1431], ["S", "2i", 0.3809, 0.7335, 0.6552], ["S", "2i", 0.4006, 0.2339, 0.1472], ["S", "2i", 0.4164, 0.5551, 0.1672], ["S", "2i", 0.4126, 0.3674, 0.612]], "relaxed_in": "r²SCAN+rVV10", "starting_structure": "a measured one from the Crystallography Open Database"}, "ground_state": {"method": "r²SCAN+rVV10", "program": "dft", "energy_above_hull_meV_per_atom": 0, "magnetic_order": "ferrimagnetic"}, "notes_on_the_results": {"notes": ["The direction of the lowest principal value lies 32° from the normal to b and c.", "The values by direction aren't settled, since the mesh of phonons is too coarse for them.", "The conductivity would be 21% higher without four-phonon scattering, and unchanged in the relaxation-time approximation.", "Our own correction for the longest sound waves, which phono3py's mesh samples poorly, gives 17% of the conductivity.", "The grains' walls are taken to scatter every phonon. The conductivity in grains includes 0.19 W/(m K) of tunnelling, which was calculated again with the walls' scattering added to the modes' widths.", "Tunnelling isn't calculated again for the mean values without four-phonon scattering and with one isotope of each element, but is held at 0.19 W/(m K).", "By the fitted force constants, the lowest optical mode at Γ is 43 cm⁻¹, with 79% of its kinetic energy on S (17% on S8 and 17% on S3) and 15% on P; and the lowest mode of the waves that double the cell, at q = (1/2, 0, 1/2), is 17 cm⁻¹, moving the atoms mostly along b, with 64% of its kinetic energy on S, 19% on P and 16% on V. Under 40 cm⁻¹ the fit can be off by tens of cm⁻¹, and can hide a weak instability. A mode can be low because its atoms are heavy, so these shares needn't show which atom is held most loosely.", "A separate calculation of its harmonic spectrum, by frozen waves, found no imaginary mode at its own wavevectors.", "The remaining notes are on the crystal's structure and ground state.", "Its opposed V moments are equal, as in an antiferromagnet, and it counts as ferrimagnetic only because no symmetry relates their sites."]}, "run_times": {"this_property": ["Drawing of randomly displaced supercells: 6 s on 4 vCPUs (AMD EPYC).", "r²SCAN+rVV10 single point, 146 runs (spin-polarised): from 19 s (114 atoms, 2 k-points) to 17 min (190 atoms, 2×2×2 k-mesh) on 16 vCPUs, summing to 5.6 h.", "PBEsol+U single point, 2 runs (38 atoms, 12 k-points, spin-polarised): 13 to 14 s each on 16 vCPUs (AMD EPYC).", "PBEsol+U search for the lowest filling of the orbitals (38 atoms, 4 k-points, spin-polarised, light settings): 3.0 min on 4 vCPUs (AMD EPYC).", "PBEsol+U relaxation, 2 runs (38 atoms, spin-polarised): 50 s (48 k-points, 2 steps) and 92 s (12 k-points, 13 steps) on 16 vCPUs (AMD EPYC).", "PBEsol+U single point with band energies, 3 runs (38 atoms, 48 k-points, spin-polarised): from 75 s (bands at 30 k-points) to 2.0 min (bands at 75 k-points) on 16 vCPUs (AMD EPYC), summing to 4.9 min.", "PBEsol+U DFPT permittivity and Born charges with their ground state (38 atoms, 36 k-points, further k-points of its own for the field's response, spin-polarised): 23 min on 16 vCPUs (Intel Xeon).", "phono3py and FourPhonon, phonon Boltzmann transport with three-phonon scattering and randomly sampled four-phonon processes, after a fit of force constants to given forces (38 atoms, 125 three-phonon q-points): 42 min on 32 vCPUs (AMD EPYC).", "Together these used 120 vCPU-hours."]}}